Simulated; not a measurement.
{"layers_of": "Cp", "formula": "C5H5", "series": "Only the coverage changes.", "abbreviations": {"Cp": "cyclopentadienyl, C5H5"}, "face": "IrAl(110)", "about": "Part of a network of reactions for the thermal atomic layer deposition of IrAl on itself. The slab was cut from the crystal at rev-vdW-DF2's lattice (a = 3.006 Å), and is 6.5 Å thick, with its lowest 50% of atoms held and Al and Ir outermost. In rev-vdW-DF2 it had the lowest surface energy, by only 1 to 3%, of 8 endings of 5 low-index faces that aren't polar, each in its smallest cell, at chemical potentials midway between those of the film's equilibria with its two neighbouring solids. In rev-vdW-DF2's tests of this slab with Cl, CO and an adatom, a finer k-mesh than the energies' moved an energy of adsorption by up to 0.04 eV (2.2%), a wider cell (where the site was the same) by 0.02 eV (1.0%), and more held layers by 0.08 eV (4.1%), where the percentages are of those energies' mean size.", "method": "Plane-wave PAW DFT in our DFT code. rev-vdW-DF2 made the structures and vibrations, from starts that learned potentials proposed, and r²SCAN+rVV10, optB88-vdW and RPBE are single points on those structures. optB88-vdW is close kin to rev-vdW-DF2, so their agreement shows little. RPBE has no dispersion, so it binds large fragments too weakly, to the slab and to each other. A star marks what is adsorbed. Energies are electronic, with no zero-point energy unless they say so. PET-MAD ran with D3 dispersion. The slab is Al56Ir56, with its lowest 56 atoms held, in a cell of 1.79 nm² by 25 Å, with a dipole correction. Its k-mesh is 2×2 shifted for structures and 2×2 shifted for energies, which are extrapolated from a Gaussian smearing of 0.2 eV. Each energy had a search for lower electronic states. rev-vdW-DF2's also tested for a magnet, and the other methods have spin only where it found one. Each layer is the lowest that was found with every copy whole and touching the slab, and with no atom of the slab over about 1.8 Å from its site. It has to repeat with the cell, so an order that doesn't fit is missed. Copies may not come within bonding distance, of about 1.25 single bonds, except by metal, Si or B atoms, or as bare P. Nothing here tests a layer against breaking up, or against a compound of the film. The cell holds only a few copies, and some counts can't pack evenly in it. So where the binding jumps, and by how much, depends on the cell as well as on the ligand. ", "known_errors": ["Against 9 binding energies of H, O and small molecules on Ru, Rh and Ir, derived from measurements, the mean absolute error was 0.33 eV (29% of the mean size) in rev-vdW-DF2, 0.49 (43%) in r²SCAN+rVV10, 0.33 (29%) in optB88-vdW and 0.29 (25%) in RPBE. In rev-vdW-DF2, all of them were too strong. RPBE's error is mostly that of NH₃ and two alkanes, which it binds too weakly or not at all. In rev-vdW-DF2, 7 differences between them of over 0.2 eV (0.61 on average) were 25% off, and 100% had the right sign. So rev-vdW-DF2 missed our pass mark (0.2 eV and 25%, with differences under 50% off and 85% right in sign). Trends between faces are barely tested. No measured case had a halogen, a precursor or a large ligand, or was on Mo or a compound.", "Against the 7 densest layers seen in vacuum on Ru and Rh, the mean absolute error was 0.10 of a layer (17% of the mean size) in rev-vdW-DF2, 0.14 (23%) in r²SCAN+rVV10, 0.10 (17%) in optB88-vdW and 0.08 (14%) in RPBE. Ours end where one more molecule binds by under 30 kT, partly at assumed temperatures, and Cl's and Br's were 56% and 31% too dense in rev-vdW-DF2, though slow sticking may limit the measured ones. Against 2 measured falls of binding with coverage on Ru, the mean absolute error was 0.18 eV (41% of the mean size) in rev-vdW-DF2, 0.15 (34%) in r²SCAN+rVV10, 0.18 (40%) in optB88-vdW and 0.07 (16%) in RPBE. So rev-vdW-DF2 met our pass mark (20% in the layers, and 0.2 eV and 50% in the falls). No measured case was of a large ligand, or on Mo or a compound.", "For 42 random fragments and faces, a search twice as long from another seed differed by 0.010 eV a copy on average over 216 counts (4% of their mean change with coverage), and 0.24 at worst, where no atom of the slab had moved by over 0.8 Å. Where one had, it was 0.037 eV a copy on average over 69 counts (11% of their mean change with coverage), and 0.23 at worst.", "In 54 random cases with no spin in the narrower cells, VASP's r²SCAN+rVV10 gave the changes in a copy's mean energy with coverage within 0.011 eV of this program's on average (2.4% of their mean size), and 0.05 eV at worst."], "search": "At each count the learned potential PET-MAD began 80 to 112 relaxations, of ordered and random arrangements and of changes to the lowest. Another learned potential also ranked the lowest, with short anneals. DFT relaxed up to 4 of each count, and a lower one may exist.", "reaction": "5 CH4(g) → (Cp)* + 7.5 H2(g)", "how_to_read": "A further copy's energy is the mean for those added since the row before. Structures have z from the clean slab's highest atom, and leave out H. Distances between copies leave out H.", "clean_face_in_rev-vdW-DF2": {"sides_Å": [[14.73, 0.0], [-4.91, 12.15]], "repeats_of_its_smallest_cell": 14, "work_function_eV": 5.18, "highest_atoms_Å": "Al 8.59 8.68 -2.24; Al 11.04 5.21 -2.24; Al 13.50 1.74 -2.24; Al 6.14 6.94 -2.23; Al 8.59 3.47 -2.24; Al 11.05 0.00 -2.24; Al 1.23 8.68 -2.24; Al 3.68 5.21 -2.24; Al 6.14 1.74 -2.24; Al 3.68 10.41 -2.24; Al -1.23 6.94 -2.24; Al 1.23 3.47 -2.24; Al 3.68 0.00 -2.24; Al -3.68 10.42 -2.24; Ir 6.14 9.55 -2.31; Ir 8.59 6.08 -2.31; Ir 11.04 2.60 -2.31; Ir 3.68 7.81 -2.31; Ir 6.14 4.34 -2.31; Ir 8.59 0.87 -2.31; Ir -1.23 9.55 -2.31; Ir 1.23 6.08 -2.31; Ir 3.68 2.60 -2.31; Ir 1.23 11.28 -2.31; Ir 11.05 7.81 -2.31; Ir -1.23 4.34 -2.31; Ir 1.23 0.87 -2.31; Ir 8.59 11.28 -2.31; Al 7.36 10.42 0.00; Al 9.82 6.94 0.00; Al 12.27 3.47 0.00; Al 4.91 8.68 0.00; Al 7.36 5.21 0.00; Al 9.82 1.74 0.00; Al 0.00 10.41 0.00; Al 2.45 6.94 0.00; Al 4.91 3.47 0.00; Al 7.36 0.00 0.00; Al -2.45 8.68 0.00; Al 0.00 5.21 0.00; Al 2.45 1.74 0.00; Al 0.00 0.00 0.00; Ir 7.36 7.81 -0.23; Ir 9.82 4.34 -0.23; Ir 12.27 0.87 -0.23; Ir 4.91 6.07 -0.23; Ir 7.36 2.60 -0.23; Ir 4.91 11.28 -0.23; Ir 0.00 7.81 -0.23; Ir 2.46 4.34 -0.23; Ir 4.91 0.87 -0.23; Ir 2.45 9.55 -0.23; Ir -2.45 6.08 -0.23; Ir 0.00 2.60 -0.23; Ir -2.45 11.28 -0.23; Ir 9.82 9.55 -0.23"}, "layers": [{"copies": 1, "per_nm²": 0.6, "each_further_copy_eV": {"rev-vdW-DF2": 4.72, "r²SCAN+rVV10": 5.29, "optB88-vdW": 4.82, "RPBE": 6.36, "range": "1.64 eV, 31% of their mean size (0.57 eV without RPBE)", "signs": "agree"}, "in_rev-vdW-DF2": {"copies_by_their_bonds": {"C to 1 Al; C to 1 Ir (×3)": 1}, "bonds_to_the_slab_Å": {"C–Al": "2.54", "C–Ir": "2.22 to 2.29"}, "mean_bader_charge_e": -0.37, "work_function_eV": 4.76, "largest_move_of_a_slab_atom_Å": 0.17, "structure_Å": "C 2.63 2.71 2.40; C 1.94 3.95 2.01; C 0.50 3.56 1.95; C 0.40 2.13 2.13; C 1.75 1.65 2.45"}}, {"copies": 2, "per_nm²": 1.1, "each_further_copy_eV": {"rev-vdW-DF2": 4.74, "r²SCAN+rVV10": 5.24, "optB88-vdW": 4.88, "RPBE": 6.53, "range": "1.79 eV, 33% of their mean size (0.50 eV without RPBE)", "signs": "agree"}, "mean_of_all_copies_eV": {"rev-vdW-DF2": 4.73, "r²SCAN+rVV10": 5.27, "optB88-vdW": 4.85, "RPBE": 6.45}, "in_rev-vdW-DF2": {"copies_by_their_bonds": {"C to 1 Al; C to 1 Ir (×4)": 1, "C to 1 Al; C to 1 Ir (×3)": 1}, "bonds_to_the_slab_Å": {"C–Al": "2.07 to 2.52", "C–Ir": "2.22 to 2.29"}, "to_the_nearest_other_copy_Å": "3.75", "mean_bader_charge_e": -0.59, "work_function_eV": 4.42, "largest_move_of_a_slab_atom_Å": 0.18, "structure_Å": "C 10.76 -0.90 1.95; C 9.62 -0.01 1.99; C 10.08 1.41 2.06; C 11.57 1.34 2.00; C 12.00 -0.04 1.95; C 2.75 8.95 2.13; C 1.39 9.40 1.96; C 0.49 8.20 2.01; C 1.38 7.10 2.41; C 2.69 7.52 2.45"}}, {"copies": 3, "per_nm²": 1.7, "each_further_copy_eV": {"rev-vdW-DF2": 4.75, "r²SCAN+rVV10": 5.34, "optB88-vdW": 4.83, "RPBE": 6.5, "range": "1.75 eV, 33% of their mean size (0.59 eV without RPBE)", "signs": "agree"}, "mean_of_all_copies_eV": {"rev-vdW-DF2": 4.74, "r²SCAN+rVV10": 5.29, "optB88-vdW": 4.85, "RPBE": 6.47}, "in_rev-vdW-DF2": {"copies_by_their_bonds": {"C to 1 Ir (×3)": 2, "C to 1 Al; C to 1 Ir (×4)": 1}, "bonds_to_the_slab_Å": {"C–Al": "2.06", "C–Ir": "2.21 to 2.30"}, "to_the_nearest_other_copy_Å": "3.72 to 3.79", "mean_bader_charge_e": -0.56, "work_function_eV": 4.2, "largest_move_of_a_slab_atom_Å": 0.18, "structure_Å": "C -2.65 7.66 2.40; C -1.95 6.43 2.00; C -0.50 6.83 1.95; C -0.43 8.26 2.12; C -1.79 8.73 2.44; C 4.42 10.32 1.96; C 4.47 11.75 2.15; C 3.11 12.19 2.48; C 2.26 11.11 2.44; C 2.98 9.90 2.02; C 12.56 1.77 1.95; C 13.78 2.64 1.95; C 14.94 1.78 1.98; C 14.50 0.35 2.05; C 13.01 0.40 1.98"}}, {"copies": 4, "per_nm²": 2.2, "each_further_copy_eV": {"rev-vdW-DF2": 4.83, "r²SCAN+rVV10": 5.43, "optB88-vdW": 4.9, "RPBE": 6.58, "range": "1.75 eV, 32% of their mean size (0.60 eV without RPBE)", "signs": "agree"}, "mean_of_all_copies_eV": {"rev-vdW-DF2": 4.76, "r²SCAN+rVV10": 5.32, "optB88-vdW": 4.86, "RPBE": 6.49}, "in_rev-vdW-DF2": {"copies_by_their_bonds": {"C to 1 Ir (×3)": 3, "C to 1 Al; C to 1 Ir (×4)": 1}, "bonds_to_the_slab_Å": {"C–Al": "2.06", "C–Ir": "2.21 to 2.29"}, "to_the_nearest_other_copy_Å": "3.71 to 4.02", "mean_bader_charge_e": -0.55, "work_function_eV": 4.0, "largest_move_of_a_slab_atom_Å": 0.21, "structure_Å": "C -2.74 6.59 2.15; C -1.37 6.20 1.94; C -0.51 7.43 2.00; C -1.44 8.49 2.44; C -2.73 8.01 2.50; C 4.64 10.37 1.95; C 4.18 11.74 1.99; C 2.69 11.79 2.06; C 2.26 10.37 1.99; C 3.42 9.50 1.95; C 4.39 5.73 2.00; C 5.10 4.50 2.40; C 4.24 3.43 2.45; C 2.89 3.88 2.13; C 2.95 5.31 1.95; C 12.75 1.82 1.95; C 14.18 2.26 2.01; C 14.91 1.05 2.44; C 14.07 -0.04 2.49; C 12.71 0.39 2.14"}}, {"copies": 5, "per_nm²": 2.8, "each_further_copy_eV": {"rev-vdW-DF2": 5.35, "r²SCAN+rVV10": 5.75, "optB88-vdW": 5.55, "RPBE": 7.78, "range": "2.43 eV, 40% of their mean size (0.40 eV without RPBE)", "signs": "agree"}, "mean_of_all_copies_eV": {"rev-vdW-DF2": 4.88, "r²SCAN+rVV10": 5.41, "optB88-vdW": 5.0, "RPBE": 6.75}, "in_rev-vdW-DF2": {"copies_by_their_bonds": {"C to 1 Al; C to 1 Ir (×4)": 3, "C to 1 Ir (×3)": 1, "C to 1 Al; C to 1 Ir (×3)": 1}, "bonds_to_the_slab_Å": {"C–Al": "2.05 to 2.54", "C–Ir": "2.18 to 2.31"}, "to_the_nearest_other_copy_Å": "3.11 to 3.59", "mean_bader_charge_e": -0.74, "work_function_eV": 3.85, "largest_move_of_a_slab_atom_Å": 0.22, "structure_Å": "C 2.48 10.40 1.98; C 3.67 9.59 1.87; C 4.85 10.50 1.88; C 4.35 11.85 1.94; C 2.86 11.85 2.07; C 2.80 6.61 2.08; C 2.29 5.22 1.97; C 3.39 4.28 1.90; C 4.66 5.07 1.91; C 4.29 6.47 1.98; C 14.11 1.56 1.91; C 12.66 1.22 1.98; C 12.01 2.46 2.43; C 12.93 3.48 2.51; C 14.26 2.97 2.15; C 8.69 7.12 2.42; C 7.84 8.24 2.00; C 8.77 9.42 1.95; C 10.12 8.92 2.13; C 10.01 7.49 2.47; C 2.67 1.20 2.09; C 2.25 -0.23 1.95; C 3.41 -1.09 1.85; C 4.61 -0.21 1.85; C 4.16 1.16 1.98"}}, {"copies": 6, "per_nm²": 3.4, "each_further_copy_eV": {"rev-vdW-DF2": 5.87, "r²SCAN+rVV10": 6.3, "optB88-vdW": 5.97, "RPBE": 8.16, "range": "2.29 eV, 35% of their mean size (0.43 eV without RPBE)", "signs": "agree"}, "mean_of_all_copies_eV": {"rev-vdW-DF2": 5.04, "r²SCAN+rVV10": 5.56, "optB88-vdW": 5.16, "RPBE": 6.99}, "in_rev-vdW-DF2": {"copies_by_their_bonds": {"C to 1 Al; C to 1 Ir (×4)": 3, "C to 1 Al and 1 Ir; C to 1 Ir (×2)": 2, "C to 1 Al; C to 1 Al and 1 Ir; C to 1 Ir (×3)": 1}, "bonds_to_the_slab_Å": {"C–Al": "2.04 to 2.52", "C–Ir": "2.18 to 2.34"}, "to_the_nearest_other_copy_Å": "3.09 to 3.21", "mean_bader_charge_e": -0.78, "work_function_eV": 3.78, "largest_move_of_a_slab_atom_Å": 0.22, "structure_Å": "C 2.40 10.39 1.98; C 3.64 9.64 1.91; C 4.76 10.62 1.91; C 4.17 11.93 1.95; C 2.70 11.85 2.05; C 2.90 6.55 2.10; C 2.43 5.14 1.99; C 3.55 4.24 1.86; C 4.80 5.07 1.85; C 4.39 6.45 1.94; C 13.57 0.92 1.81; C 12.17 1.03 2.15; C 11.99 2.35 2.74; C 13.18 3.03 2.69; C 14.22 2.24 2.02; C -0.22 7.28 1.99; C -1.00 6.04 1.72; C -2.33 6.22 2.25; C -2.28 7.43 3.06; C -1.06 8.03 2.91; C 7.97 7.28 1.94; C 7.46 8.62 1.89; C 8.63 9.56 1.90; C 9.83 8.74 1.97; C 9.45 7.29 2.06; C 2.69 1.26 2.09; C 2.17 -0.13 1.95; C 3.26 -1.07 1.84; C 4.53 -0.28 1.83; C 4.18 1.12 1.96"}}, {"copies": 7, "per_nm²": 3.9, "each_further_copy_eV": {"rev-vdW-DF2": 5.53, "r²SCAN+rVV10": 6.26, "optB88-vdW": 5.23, "RPBE": 7.0, "range": "1.77 eV, 29% of their mean size (1.03 eV without RPBE)", "signs": "agree"}, "mean_of_all_copies_eV": {"rev-vdW-DF2": 5.11, "r²SCAN+rVV10": 5.66, "optB88-vdW": 5.17, "RPBE": 6.99}, "in_rev-vdW-DF2": {"copies_by_their_bonds": {"C to 1 Al and 1 Ir; C to 1 Ir (×2)": 7}, "bonds_to_the_slab_Å": {"C–Al": "2.43 to 2.49", "C–Ir": "2.19 to 2.34"}, "to_the_nearest_other_copy_Å": "3.20 to 3.28", "mean_bader_charge_e": -0.46, "work_function_eV": 3.87, "largest_move_of_a_slab_atom_Å": 0.22, "structure_Å": "C 8.45 4.29 1.79; C 9.82 4.14 2.25; C 9.86 2.89 2.99; C 8.67 2.23 2.87; C 7.74 3.00 2.04; C 3.57 11.24 1.81; C 4.91 10.93 2.25; C 4.84 9.61 2.88; C 3.59 9.09 2.72; C 2.73 10.01 1.98; C 13.25 2.48 1.80; C 14.59 2.20 2.25; C 14.55 0.88 2.87; C 13.31 0.34 2.71; C 12.45 1.25 1.96; C -1.31 7.75 1.82; C 0.06 7.54 2.24; C 0.08 6.25 2.91; C -1.13 5.64 2.79; C -2.06 6.48 2.02; C 3.03 5.68 1.80; C 4.48 5.99 1.98; C 4.99 4.88 2.79; C 4.02 3.94 2.98; C 2.81 4.34 2.29; C -2.00 12.55 1.81; C -0.57 12.95 1.96; C 0.05 11.85 2.69; C -0.84 10.82 2.86; C -2.12 11.18 2.25; C 9.89 8.29 2.71; C 8.97 7.29 2.86; C 7.71 7.69 2.24; C 7.87 9.06 1.81; C 9.31 9.41 1.98"}}, {"copies": 8, "per_nm²": 4.5, "each_further_copy_eV": {"rev-vdW-DF2": 8.27, "r²SCAN+rVV10": 9.21, "optB88-vdW": 8.05, "RPBE": 9.8, "range": "1.75 eV, 20% of their mean size (1.16 eV without RPBE)", "signs": "agree"}, "mean_of_all_copies_eV": {"rev-vdW-DF2": 5.51, "r²SCAN+rVV10": 6.1, "optB88-vdW": 5.53, "RPBE": 7.34}, "in_rev-vdW-DF2": {"copies_by_their_bonds": {"C to 1 Ir": 3, "C to 1 Al and 1 Ir; C to 1 Ir (×2)": 2, "C to 1 Al; C to 1 Al and 1 Ir; C to 1 Ir (×3)": 1, "C to 1 Ir (×2)": 1, "C to 1 Al; C to 1 Al and 1 Ir (×2); C to 1 Ir (×2)": 1}, "bonds_to_the_slab_Å": {"C–Al": "2.06 to 2.49", "C–Ir": "2.18 to 2.36"}, "to_the_nearest_other_copy_Å": "2.97 to 3.17", "mean_bader_charge_e": -0.49, "work_function_eV": 4.2, "largest_move_of_a_slab_atom_Å": 0.19, "structure_Å": "C -0.08 8.12 2.25; C 1.26 7.82 1.79; C 2.09 9.04 2.00; C 1.24 9.93 2.80; C -0.01 9.40 2.94; C 9.70 9.29 2.15; C 10.82 9.14 3.08; C 10.46 8.30 4.11; C 9.12 7.82 3.87; C 8.66 8.39 2.71; C 4.22 7.12 3.91; C 4.16 5.68 4.02; C 4.86 5.13 2.99; C 5.41 6.20 2.13; C 4.96 7.44 2.81; C 5.18 11.16 2.20; C 6.44 10.74 2.80; C 7.38 11.72 2.66; C 6.81 12.88 1.95; C 5.37 12.53 1.78; C 9.82 5.29 1.80; C 11.00 6.21 1.78; C 12.18 5.40 1.92; C 11.81 3.96 2.06; C 10.33 3.94 1.90; C 2.28 0.01 3.22; C 3.04 -0.35 2.08; C 4.30 0.42 2.12; C 4.23 1.21 3.32; C 3.02 0.95 3.97; C 8.07 1.40 4.04; C 8.07 2.83 4.25; C 7.51 3.44 3.16; C 7.10 2.41 2.17; C 7.50 1.15 2.82; C -0.03 3.29 1.92; C 1.11 2.42 1.79; C 2.34 3.28 1.78; C 1.89 4.65 1.90; C 0.41 4.72 2.04"}}], "denser_layers": "With 9 copies PET-MAD's relaxations left no such layer: a copy rose out of contact with the slab (35 starts); two copies came within bonding distance (28 starts); a copy broke up (1 start). DFT didn't try that count. Beyond 7 in the cell further copies bind over 3.5 eV more weakly than a lone one in rev-vdW-DF2, so those rows are forced packings. A real layer may saturate well before that.", "unevenness": "In rev-vdW-DF2 these counts lie above patches of a thinner and a denser layer: 6 (0.17 eV a cell). Either the copies gather into islands, or the cell or the search missed a lower arrangement.", "whether_the_methods_agree_on_further_copies": {"margin_eV": 0.05, "on_each_member's_sign": {"agree": 8, "disagree": 0}, "on_each_pair's_order": {"agree": 22, "disagree": 2, "too_close_to_tell": 4}}, "run_times": ["a search for a fragment's layers with the learned potential PET-MAD (202 atoms): 7,459 s on 16 vCPUs (AMD EPYC).", "anneals by molecular dynamics, and relaxations with a learned potential, and not DFT, 8 runs (122 to 192 atoms): 104 to 149 s each on one shared H100.", "relaxations with a learned potential, and not DFT, 8 runs (122 to 192 atoms): 2 to 3 s each on one shared H100.", "rev-vdW-DF2 relaxation of a slab in our DFT code, 33 runs (112 to 192 atoms): 81 to 890 s each on 16 vCPUs (AMD EPYC, Intel Xeon).", "rev-vdW-DF2 single point on a slab in our DFT code, with a search for lower electronic states, 10 runs (112 to 192 atoms): 57 to 543 s each on 16 vCPUs (AMD EPYC, Intel Xeon).", "r²SCAN+rVV10 single point on a slab in our DFT code, with a search for lower electronic states, 9 runs (112 to 192 atoms): 245 to 320 s each on 16 vCPUs (AMD EPYC, Intel Xeon).", "optB88-vdW single point on a slab in our DFT code, with a search for lower electronic states, 9 runs (112 to 192 atoms): 75 to 108 s each on 16 vCPUs (AMD EPYC).", "RPBE single point on a slab in our DFT code, with a search for lower electronic states, 9 runs (112 to 192 atoms): 50 to 69 s each on 16 vCPUs (AMD EPYC)."]}